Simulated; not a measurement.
{"formula": "Li4MnOF5", "space_group": "C2/m", "property": "effective masses", "method": {"name": "r²SCAN+U without spin–orbit coupling or phonons, as the bare bands' conductivity masses, averaged over each edge's carriers at 300 K", "program": "The DFT code and BoltzTraP2 26.3.1"}, "notes": ["A carrier's mass is the harmonic mean over directions.", "The distance to the next band is the least at one k-point, among the states within 0.1 eV of the edge.", "The masses are averaged over magnetic domains.", "The moments are held in their order, which a real crystal may have lost at 300 K. Another order, even of nearly the same energy, can halve or double a heavy mass.", "Values are capped at 50 mₑ. A heavier mass is only rough, and the interpolation's noise can make it far too light.", "These masses can depend strongly on the U, and with the same U two codes differed by a quarter in one of our tests. Real carriers in such a crystal may hop as small polarons, which are left out.", "The remaining notes are on the crystal's structure and ground state.", "In our tests on five chlorides and bromides, the gap in r²SCAN with a U was up to 1.5 eV too narrow. We have tested no fluoride, whose gap may be several eV too narrow.", "r²SCAN+U can choose the wrong magnetic order, or give one to a crystal that really has none."], "caution": "Some of these results are doubtful; see the notes after them.", "values": {"electron_mass_mₑ": 1.2, "electron_masses_by_direction_mₑ": {"along b": 0.41, "at 6° from a": 27, "at 6° from the normal to the ab plane": "over 50"}, "electron_density_of_states_mass_mₑ": 5.3, "effective_density_of_conduction_states_at_300_K_per_cm3": 3e+20, "distance_to_the_next_conduction_band_of_its_spin_eV": 2.17, "hole_mass_mₑ": 5.6, "hole_masses_by_direction_mₑ": {"at 10° from [101]": 3.8, "along b": 5.1, "at 17° from [10−1]": 14}, "hole_density_of_states_mass_mₑ": 5.5, "effective_density_of_valence_states_at_300_K_per_cm3": 3.2e+20, "distance_to_the_next_valence_band_of_its_spin_eV": 0.05}, "structure": {"cell": {"a": 9.737, "b": 3.716, "c": 6.208, "beta": 111.38}, "sites": [["Li", "4i", 0.3451, 0, 0.1998], ["Li", "4i", 0.3533, 0, 0.6229], ["Mn", "2a", 0, 0, 0], ["O", "2b", 0, 0.5, 0], ["F", "2d", 0, 0.5, 0.5], ["F", "4i", 0.1519, 0, 0.8721], ["F", "4i", 0.1883, 0, 0.3274]], "relaxed_in": "r²SCAN+U (U = 1.7 eV on Mn)", "starting_structure": "a calculated one from the Materials Project"}, "ground_state": {"method": "r²SCAN+U", "program": "dft", "energy_above_hull_meV_per_atom": 74, "magnetic_order": "antiferromagnetic"}, "notes_on_the_results": {"notes": ["Electrons: 0.41 mₑ along b, 27.2 at 6° from a and 140 at 6° from the normal to the ab plane, with a harmonic mean of 1.20. Their density-of-states mass, with all bands and valleys, is 5.28 mₑ. At the edge's own wavevector, the next band of its spin lies 2.29 eV higher. Among the states within 0.1 eV of the edge, that vertical distance falls to about 2.17 eV.", "The gap of these bands, 2.30 eV, is well under HSE06's, 3.91, but HSE06 can overstate the gaps of such compounds, so either may be the nearer.", "The magnetic cell is twice as large as the crystal's primitive cell. That folds the bands, so the next band can be the same one, brought from another wavevector."], "on_the_method": {"known_error": "We have no test on magnets or on bands as narrow as its holes', whose masses depend strongly on the functional and the U, and whose real carriers often hop as small polarons."}}, "run_times": {"this_property": ["r²SCAN+U single point with band energies, 5 runs (22 atoms, 175 k-points, spin-polarised): from 29 s (bands at 148 k-points) to 54 s (bands at 320 k-points) on 16 vCPUs (Intel Xeon), summing to 3.6 min.", "BoltzTraP2, band interpolation and Boltzmann transport (22 atoms, 8 bands, 675 irreducible k-points): 13 s on 4 vCPUs (Intel Xeon).", "Together these used 58 vCPU-minutes."]}}